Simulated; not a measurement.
{"formula": "Y3Al", "space_group": "Pm-3m", "property": "core-level binding energy in X-ray photoemission", "of": {"line": "Al 2p3/2"}, "method": {"name": "HSE06 without the valence electrons' spin–orbit coupling, with a core electron lifted to the Fermi level on one atom in a supercell of 32 atoms, and the valence electrons relaxed (ΔSCF)", "program": "dft", "known_error": "In our tests without moments, this calculation in HSE06 missed 25 measured lines of B to Ti by 0.45 eV on average, mostly on the low side."}, "notes": ["The spins were started in the crystal's ferromagnetic order.", "The energies are the calculation's own, with no measured line to set their scale. In the supercell, the DFT code's search for a lower state of the electrons was off. Satellites, vibrations and surfaces are left out.", "The remaining notes are on the crystal's structure and ground state.", "A real form can lie above another if it is made at high pressure or temperature. DFT can also misrank two forms, as r²SCAN puts rutile above anatase, and hcp Co above bcc."], "caution": "The crystal's structure or ground state is in some doubt; see the notes after the results.", "values": {"binding_energy_from_the_fermi_level_eV": 72.13, "counted_from": "the Fermi level"}, "structure": {"cell": {"a": 4.794}, "sites": [["Y", "3c", 0, 0.5, 0.5], ["Al", "1a", 0, 0, 0]], "relaxed_in": "r²SCAN", "starting_structure": "a calculated one from the Materials Project"}, "ground_state": {"method": "r²SCAN", "program": "dft", "energy_above_hull_meV_per_atom": 64, "magnetic_order": "ferromagnetic"}, "notes_on_the_results": {"notes": ["The same calculation in plain r²SCAN gives 73.56 eV. Part of that difference is the core's own, and alike in all of the element's crystals.", "The remaining notes are on the crystal's structure and ground state.", "Another structure of this formula, one from Alexandria in space group Immm, lies 30 meV per atom below the crystal.", "DFT often gives a metal weak moments that the real one lacks, so this one's may not be real."]}, "run_times": {"this_property": ["HSE06 single point (4 atoms, 256 k-points, spin-polarised): 25 s on 16 vCPUs (AMD EPYC).", "HSE06 ΔSCF core-level binding energy from a ground state and a core-hole run (32 atoms, 32 k-points, spin-polarised): 21 min on 32 vCPUs (AMD EPYC).", "r²SCAN single point (4 atoms, 256 k-points, spin-polarised): 7 s on 4 vCPUs (AMD EPYC).", "r²SCAN ΔSCF core-level binding energy from a ground state and a core-hole run (32 atoms, 32 k-points, spin-polarised): 61 s on 16 vCPUs (AMD EPYC).", "Together these used 11 vCPU-hours."]}}